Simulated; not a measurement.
{"formula": "Tl2Y2Te3Se", "space_group": "P3m1", "property": "relaxed structure and formation energy", "method": {"name": "r²SCAN+rVV10", "program": "our DFT code"}, "notes": ["A learned potential took the relaxation's first steps, and DFT finished it. No distortion of lower symmetry was looked for, except any that an order of spins or orbitals brings, so the crystal may be unstable against one.", "The values with spin–orbit coupling rest on a further run, with no atom moved. All the others leave it out. In our tests on six compounds, our DFT code and VASP differed by 0.01 eV per atom on average in the coupling's effect on the formation energy.", "The hull is built from a list of measured and predicted phases of these elements, in the same method. Most of those were relaxed by a learned potential and then loosely by DFT, which in a few left the potential's cell as it was.", "In our tests the cohesive energies of 22 transition metals missed by 0.4 eV per atom on average, and a compound carries its elements' errors in proportion.", "Without spin–orbit coupling, which lowers free atoms of Tl, Pb, Bi and Po, the cohesive energy is too high.", "A label such as Tl1 counts that element's sites, in the structure's order.", "Our list of phases has no other structure of this formula, so none was compared.", "Without spin–orbit coupling, a narrow gap in r²SCAN+rVV10 of a compound of Sb, Te, Hg or Tl can be too wide as well as too narrow.", "With spin–orbit coupling a gap in r²SCAN+rVV10 is usually too narrow, so it needn't be nearer the real one than the gap without."], "values": {"formation_energy_eV_per_atom": -1.32, "energy_above_hull_meV_per_atom": 15, "cohesive_energy_eV_per_atom": 4.27, "band_gap_eV": 1.02, "gap_is_direct": false, "least_direct_gap_eV": 1.93, "density_g_per_cm3": 6.66, "volume_Å3_per_atom": 32.68, "magnetic_order": "none", "formation_energy_with_spin_orbit_eV_per_atom": -1.28, "band_gap_with_spin_orbit_eV": 0.76, "least_direct_gap_with_spin_orbit_eV": 1.78, "dimensions_of_bonding": 3, "is_polar": true, "nearest_neighbours_Å": {"Y–Se": 2.9, "Y–Te": 3.06, "Tl–Se": 3.37, "Tl–Te": 3.41}, "neighbours": {"Tl1": "3 Se at 3.37 Å and 3 Te at 3.41 Å [TlSe₃Te₃ trigonal prism]", "Tl2": "6 Te (3 at 3.41 and 3 at 3.46 Å) [TlTe₆ trigonal prism]", "Y1": "3 Se at 2.90 Å and 3 Te at 3.09 Å [YSe₃Te₃ octahedron, angles 87 to 97°]", "Y2": "6 Te (3 at 3.06 and 3 at 3.08 Å) [YTe₆ octahedron]", "Te1 and Te3": "3 Y at 3.08 to 3.09 Å and 3 Tl at 3.41 Å", "Te2": "3 Y at 3.06 Å and 3 Tl at 3.46 Å", "Se": "3 Y at 2.90 Å and 3 Tl at 3.37 Å"}, "lowest_mixture_of_other_formulas": [{"formula": "TlYTe2", "space_group": "R-3m", "share_of_atoms": 0.75, "formation_energy_eV_per_atom": -1.244, "structure_is_from": "the Materials Project"}, {"formula": "TlYSe2", "space_group": "R-3m", "share_of_atoms": 0.25, "formation_energy_eV_per_atom": -1.608, "structure_is_from": "the Materials Project"}], "energy_above_that_mixture_meV_per_atom": 15}, "structure": {"cell": {"a": 4.323, "c": 16.154}, "sites": [["Tl", "1a", 0, 0, 0], ["Tl", "1b", "1/3", "2/3", 0.4872], ["Y", "1c", "2/3", "1/3", 0.231], ["Y", "1c", "2/3", "1/3", 0.7451], ["Te", "1a", 0, 0, 0.3436], ["Te", "1a", 0, 0, 0.6352], ["Te", "1b", "1/3", "2/3", 0.8565], ["Se", "1b", "1/3", "2/3", 0.1401]], "relaxed_in": "r²SCAN+rVV10", "before_relaxation": {"source": "a calculated one from the Open Quantum Materials Database", "space_group": "P3m1", "cell": {"a": 4.336, "c": 16.226}, "sites": [["Tl", "1a", 0, 0, 0], ["Tl", "1b", "1/3", "2/3", 0.487], ["Y", "1c", "2/3", "1/3", 0.2315], ["Y", "1c", "2/3", "1/3", 0.744], ["Te", "1a", 0, 0, 0.344], ["Te", "1a", 0, 0, 0.634], ["Te", "1b", "1/3", "2/3", 0.8553], ["Se", "1b", "1/3", "2/3", 0.1407]]}}, "notes_on_the_results": {"notes": ["Through its 3 Te and 3 Se, Tl1 shares edges with 6 Tl and 6 Y, and corners with 6 Y. Through its 6 Te, Tl2 shares edges with 6 Tl and 6 Y, and corners with 6 Y. Through its 3 Te and 3 Se, Y1 shares edges with 6 Tl and 6 Y, and corners with 6 Tl. Through its 6 Te, Y2 shares edges with 6 Tl and 6 Y, and corners with 6 Tl.", "The formation energy is relative to hcp Tl, hcp Y (ferromagnetic in r²SCAN+rVV10, unlike the real metal; the moments lower that metal by about 40 meV per Y atom), trigonal Te and trigonal Se.", "No moments survive from a start with parallel spins.", "The band gap is indirect, from Γ to M. The least direct gap lies at Γ."], "on_the_method": {"known_error": "On compounds with a large volume per atom in our tests, it missed measured formation enthalpies by 0.06 eV per atom and volumes by 1.7% on average. Its competing phases and elements may have used any of our builds. Put on one zero, their energies agreed within 0.13 meV per atom in nine of ten, but about one magnetic run in fifty ended in another state."}}, "run_times": {"relaxation_and_ground_state": ["The learned potential PET-MAD, first guess at the structure, which DFT may not use (8 atoms): 11 s on 4 vCPUs (AMD EPYC).", "Our DFT code, r²SCAN+rVV10 single point, 2 runs (8 atoms, 36 k-points): 9 s and 25 s (spin-polarised) on 4 vCPUs (Intel Xeon).", "Our DFT code, r²SCAN+rVV10 relaxation (8 atoms, 36 k-points, 7 steps): 21 s on 4 vCPUs (Intel Xeon).", "Our DFT code, r²SCAN+rVV10 relaxation (8 atoms, 225 k-points, 5 steps): 25 s on 16 vCPUs (Intel Xeon).", "Our DFT code, r²SCAN+rVV10 single point with band energies, 2 runs (8 atoms, 36 k-points): 27 s (bands at 32 k-points) and 28 s (bands at 51 k-points) on 4 vCPUs (Intel Xeon).", "Our DFT code, r²SCAN+rVV10+SOC single point with band energies, 2 runs (8 atoms, 36 k-points): 15 s (bands at 8 k-points) and 16 s (with a search for the band edges over many further k-points) on 16 vCPUs (Intel Xeon).", "Together these used 23 vCPU-minutes."]}}